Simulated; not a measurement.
{"formula": "SrCr4S7", "space_group": "P2_1", "property": "magnetic ground state among collinear orders", "method": {"name": "r²SCAN", "program": "dft", "known_error": "On insulators without a U in our tests, it told rightly whether a magnet has a net moment or is an antiferromagnet in 124 of 135, missed measured ordered moments by 0.4 μB on average, and gave an order to 9 of 22 that really have none. Its competing phases and elements may have used any of our builds. Put on one zero, their energies agreed within 0.13 meV per atom in nine of ten, but about one magnetic run in fifty ended in another state."}, "notes": ["The moments are spins alone, and a site's is that within a sphere whose radius is about 0.4 of its atom's shortest bond.", "A label such as Cr3 counts that element's sites, in the structure's order."], "caution": "Some of these results are doubtful; see the notes after them.", "structure": {"cell": {"a": 5.955, "b": 22.547, "c": 6.749, "beta": 90.23}, "sites": [["Sr", "2a", 0.1669, 0, 0.0984], ["Sr", "2a", 0.3212, 0.6627, 0.8514], ["Cr", "2a", 0.0045, 0.3372, 0.66], ["Cr", "2a", 0.0146, 0.7046, 0.3376], ["Cr", "2a", 0.027, 0.3322, 0.1648], ["Cr", "2a", 0.1466, 0.5795, 0.362], ["Cr", "2a", 0.3658, 0.0831, 0.6283], ["Cr", "2a", 0.4769, 0.3304, 0.9109], ["Cr", "2a", 0.4793, 0.958, 0.5978], ["Cr", "2a", 0.4968, 0.3256, 0.4144], ["S", "2a", 0.0978, 0.1358, 0.4177], ["S", "2a", 0.1046, 0.1231, 0.8836], ["S", "2a", 0.1228, 0.0018, 0.5908], ["S", "2a", 0.1588, 0.7707, 0.5897], ["S", "2a", 0.1635, 0.395, 0.9139], ["S", "2a", 0.1637, 0.7759, 0.0882], ["S", "2a", 0.1901, 0.3931, 0.4122], ["S", "2a", 0.312, 0.2701, 0.6623], ["S", "2a", 0.3302, 0.8865, 0.8363], ["S", "2a", 0.3398, 0.2674, 0.1602], ["S", "2a", 0.342, 0.8923, 0.3356], ["S", "2a", 0.3762, 0.662, 0.3123], ["S", "2a", 0.3973, 0.5396, 0.6191], ["S", "2a", 0.4007, 0.5247, 0.1499]], "relaxed_in": "r²SCAN", "starting_structure": "a calculated one from the Open Quantum Materials Database"}, "values": {"magnetic_order": "antiferromagnetic", "kind_of_order_is_decided_in_this_method": true, "net_moment_μB_per_formula_unit": 0.0, "site_moments_μB": {"Cr3": [2.61, -2.61], "Cr6": [2.61, -2.61], "Cr4": [2.61, -2.61], "Cr5": [2.61, -2.61], "Cr7": [2.63, -2.63], "Cr2": [2.65, -2.65], "Cr1": [2.62, -2.62], "Cr8": [2.61, -2.61], "S5": [0.04, -0.04], "S10": [0.04, -0.04], "S9": [0.04, -0.04], "S6": [0.04, -0.04], "S4": [0.03, -0.03]}, "list_of_orders": [{"order": "the ground state's order (spins opposed in 3/4 of the Cr–Cr pairs at 3.01 Å, all at 3.05 Å, all at 3.36 Å, half at 3.40 Å, all at 4.42 Å, all at 4.44 Å and 1/3 at 4.47 Å)", "energy_meV_per_magnetic_atom": -37}, {"order": "spins opposed in all of the Cr–Cr pairs at 3.01 Å, none at 3.05 Å, all at 3.36 Å, half at 3.40 Å, none at 4.42 Å, none at 4.44 Å and all at 4.47 Å", "energy_meV_per_magnetic_atom": -37}, {"order": "spins opposed in half of the Cr–Cr pairs at 3.01 Å, all at 3.05 Å, all at 3.36 Å, half at 3.40 Å, all at 4.42 Å, all at 4.44 Å and 1/3 at 4.47 Å", "energy_meV_per_magnetic_atom": -35}, {"order": "spins opposed in all of the Cr–Cr pairs at 3.01 Å, all at 3.05 Å, all at 3.36 Å, half at 3.40 Å, all at 4.42 Å, all at 4.44 Å and none at 4.47 Å", "energy_meV_per_magnetic_atom": -34}, {"order": "parallel spins", "energy_meV_per_magnetic_atom": 0}]}, "ground_state": {"method": "r²SCAN", "program": "dft", "energy_above_hull_meV_per_atom": 28}, "notes_on_the_results": {"notes": ["By their coarse meshes of k-points, the list's energies can be several meV off.", "The crystal's relaxation began in space group P2_1/c with 48 atoms in the primitive cell, and didn't keep that symmetry.", "Spins are opposed in all of the Cr4–Cr5 pairs at 2.91 Å and in all of the Cr5–Cr7 pairs at 2.91 Å. The pairs that S bridges at over 140° are Cr–S–Cr at 4.60 Å (151°), all parallel; and Cr–S–Cr at 4.63 Å (156°), all opposed.", "This is the lowest state found from 77 collinear starts. The list's distances and energies, per Cr, are from rougher runs with fewer k-points, on the structure relaxed from parallel spins. With the two compared states relaxed and with the full k-points, this state lies 58 meV per Cr below parallel spins. The list leaves out further states, from −34 up.", "Without a U, the gap in r²SCAN of a compound with moments on an open d shell can be several times too narrow."]}}